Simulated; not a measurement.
{"formula": "Na3PaNp2Te6", "space_group": "C2/m", "property": "Mössbauer parameters", "of": {"nucleus": "237Np"}, "method": {"name": "r²SCAN+rVV10", "program": "dft", "known_error": "In our tests its isomer shifts missed 6 measured ones by 6 mm/s on average, of a range of 92."}, "notes": ["The parameters are for atoms at rest. They are calculated with harder PAW data than usual. Velocities are for the γ ray of 59.54 keV. The coupling is eQVzz, for the ground level's tabulated quadrupole moment Q of +3886 mb (Stone, IAEA, INDC(NDS)-0833, 2021).", "The isomer shift is against NpAl₂, from the density at the nucleus by a straight line that is fitted to the measured shifts of 6 sites. So few sites, of which only one is in a metal, make the known error itself unsure. The one of Np(VI) was missed by 16 mm/s when it was left out of the fit. We haven't compared this nucleus's calculated couplings with measured ones.", "Spin–orbit coupling is left out, which can move the gradients at and beside Pa, Np and Te. In our tests it moved some heavy elements' by next to nothing, and Bi's in Bi₂Se₃ by over half.", "The gradients are those of the magnetic state, whose order, uneven filling of the orbitals or slight distortion can give a site a gradient or an asymmetry that the structure's symmetry forbids.", "The remaining notes are on the crystal's structure and ground state.", "Few compounds of Pa have been made, so a missing competing phase is likelier than usual.", "A partly filled 5f shell has several states in r²SCAN, and a calculation can end in one that is up to 0.1 eV per atom above the lowest, with another gap and another ranking of the magnetic orders. In our tests, r²SCAN's volumes for metals with moments on uranium, plutonium or americium ran from 6% too small to 15% too large.", "The ground state's moments on protactinium and neptunium are the spins alone, without the orbital moments that spin–orbit coupling brings. The real moments on protactinium and neptunium, and their order, may be quite different, and in many such metals they vanish.", "DFT can miss strong correlation in the 5f bands of protactinium and neptunium, so the real states at the Fermi level may be quite different.", "r²SCAN+rVV10 can give a metal moments that are too large, or that the real one lacks, and can choose the wrong order."], "values": {"sites": {"Np": {"isomer_shift_mm_per_s": 25, "quadrupole_coupling_mm_per_s": null}}}, "structure": {"cell": {"a": 7.765, "b": 13.39, "c": 7.892, "beta": 108.93}, "sites": [["Na", "2a", 0, 0, 0], ["Na", "4g", 0, 0.3328, 0], ["Pa", "2d", 0, 0.5, 0.5], ["Np", "4h", 0, 0.168, 0.5], ["Te", "4i", 0.2503, 0, 0.7422], ["Te", "8j", 0.247, 0.3351, 0.7435]], "relaxed_in": "r²SCAN+rVV10", "starting_structure": "a calculated one from the Alexandria database"}, "ground_state": {"method": "r²SCAN+rVV10", "program": "dft", "energy_above_hull_meV_per_atom": 10, "magnetic_order": "ferromagnetic"}, "notes_on_the_results": {"notes": ["At Np the calculation gives a quadrupole coupling eQVzz of ±4.81 mm/s, from Vzz = ±2.46 and η = 0.97, with Vzz in 10²¹ V/m².", "No quadrupole coupling is given as a value, since the f shell may be partly filled, and this calculation can't be relied on for which of its orbitals are filled.", "No hyperfine field is given, since at Np it usually comes mostly from the 5f electrons' orbital moment, which needs spin–orbit coupling."]}, "run_times": {"this_property": ["r²SCAN+rVV10 single point with electric field gradients (12 atoms, 512 k-points, spin-polarised, 800 eV cutoff): 22 min on 32 vCPUs (Intel Xeon).", "r²SCAN+rVV10 single point with electric field gradients (12 atoms, 252 k-points, spin-polarised, 800 eV cutoff): 14 min on 16 vCPUs (Intel Xeon).", "Together these used 16 vCPU-hours."]}}